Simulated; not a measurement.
{"formula": "Y2Co5B4", "space_group": "Fmmm", "property": "optical response and colour of a metal", "method": {"name": "r²SCAN", "program": "dft", "known_error": "In our tests on 21 metals, its reflectance near 633 nm missed the measured one by 4 percentage points in the median, but by 19 to 28 in copper, TiN and AuAl₂, and in an earlier test by 38 in VN."}, "notes": ["The spectrum is that of independent particles, without local fields or spin–orbit coupling. The free electrons' damping isn't calculated, but taken as 0.1 eV. The transitions between bands are smeared by 0.1 eV, and their lifetimes, which would smooth peaks and dips, are left out.", "A reflectance is a flat surface's at normal incidence, and the colour is that of its mirror reflection in daylight. They and ε are means over polarisations. The film is free-standing and has that mean ε, and the sunlight is AM1.5G. The sphere is far smaller than the wavelength, and a value for a range is a mean over photon energy.", "These are the figures of the magnetic order that is given, and can change much with that order. The plasma energy and colour can be far off if the moments are false.", "The lowest plasmon is taken as the first energy at which ε₁ rises through zero with an ε₂ under 2, or under 5 if that zero is sharp. The strongest peak of energy loss can lie far higher. Over 8 eV ε₁ often grazes zero, so the plasmon can be many eV wide, and another zero could have counted. Its energy hasn't been tested against measurement.", "The remaining notes are on the crystal's structure and ground state.", "r²SCAN puts the magnetic metals Cr, Fe and Co too low in energy beside many of their compounds, so one that has been made can seem unstable, most of all where that element is among its competing phases.", "r²SCAN can give a metal moments that are too large, or that the real one lacks, and can choose the wrong order."], "structure": {"cell": {"a": 5.037, "b": 9.22, "c": 10.594}, "sites": [["Y", "8i", 0, 0, 0.3562], ["Co", "4a", 0, 0, 0], ["Co", "8e", 0.25, 0.25, 0], ["Co", "8f", 0.25, 0.25, 0.25], ["B", "16m", 0, 0.1593, 0.1302]], "relaxed_in": "r²SCAN", "starting_structure": "a calculated one, made by putting other elements into a structure from the Materials Project or the Crystallography Open Database and relaxing it with the learned potential PET-OMat"}, "values": {"unscreened_plasma_energy_of_free_electrons_eV": 2.58, "least_unscreened_plasma_energy_over_polarisations_eV": 2.22, "polarisation_of_plasmon_and_onset": "along b", "lowest_plasmon_eV": 16.34, "interband_onset_eV": null, "reflectance_percent": {"450 nm": 44, "550 nm": 49, "633 nm": 53, "650 nm": 53}, "permittivity_at_633_nm": {"ε1": -0.33, "ε2": 18}, "interband_ε2": {"0.5 eV": 32, "0.75 eV": 32, "1 eV": 45, "1.25 eV": 33, "1.5 eV": 30, "2 eV": 18, "3 eV": 11, "5 eV": 8.2}, "plasmonic_quality_−ε1/ε2_at_633_nm": 0.02, "colour_CIELAB": {"L*": 76, "a*": 1, "b*": 6, "C*": 6}, "sunlight_absorbed_by_an_opaque_piece_percent": 46, "daylight_through_a_10_nm_film_percent": 29, "width_of_hyperbolic_range_eV": 0.0, "absorption_of_a_small_sphere_in_water_um2_per_um3": {"400 to 700 nm": 18, "700 to 1350 nm": 4.6}, "mean_interband_ε2_from_800_to_2500_nm": 35}, "ground_state": {"method": "r²SCAN", "program": "dft", "energy_above_hull_meV_per_atom": 24, "magnetic_order": "ferromagnetic"}, "notes_on_the_results": {"notes": ["The free electrons' plasma energy is 2.58 eV (2.3 along a, 3.1 along b and 2.2 along c). The plasmon is given for light polarised along b, where the crystal conducts best. That polarisation's ε₁ first rises through zero at 0.48 eV, but with an ε₂ of 39 that is too damped to count as a plasmon. The lowest zero that is sharp, or has little loss, is the plasmon at 16.34 eV.", "Up to 8 eV, the mean ε₂ of the transitions between bands has a local peak of 45 at 1.0 eV. For light polarised along b, the ε₂ of the transitions between bands is already over 1 at 0.3 eV, the lowest energy that is looked at, so no onset is given. A clear window, in which it stays under 1 just above the plasmon, is looked for only where the plasmon lies under 5 eV.", "At 633 nm, by axis, ε is 1.4 + 17i along a, −2.9 + 16i along b and 0.48 + 21i along c. Depending on the polarisation, it reflects 50% along a, 54% along b and 54% along c, a contrast of 4 points.", "The absorption of a small sphere of it in water has no strong, clear peak between 0.5 and 5 eV, but rises to 47 μm² per μm³ by 5 eV. The sphere's plasmon needs ε₁ near −3.5 and a small ε₂.", "From 1.10 eV to 2.91 eV, ε₁ is negative for one polarisation and positive for another, and that is the widest of several such stretches. But to count as hyperbolic it has to be larger in size than ε₂ in both, and no such range is 0.05 eV wide. Within that stretch it comes nearest at 2.27 eV, where ε is 2.6 + 14i along a, −2.4 + 13i along b and −1.3 + 16i along c."]}, "run_times": {"this_property": ["r²SCAN single point with independent-particle optics (11 atoms, 720 k-points, 180-point k-mesh for the optics, 138 bands, k·p interpolation between the k-points, spin-polarised): 64 s on 16 vCPUs (AMD EPYC)."]}}